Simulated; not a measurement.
{"film": "amorphous In–Zn oxide (In:Zn = 1:2)", "defect": "one H in an oxygen vacancy", "series": "Single H atoms in oxygen vacancies in amorphous In–Zn oxide (In:Zn = 1:2), from site to site", "method": "Plane-wave PAW DFT in our DFT code, at the one k-point (¼, ¼, ¼) and at the film's own fixed lattice. r²SCAN found the structures, with the middle of a smooth cutoff at 330 eV in the searches and then at 540 eV. HSE06, DD-PBE0 and HISS are single points at those structures, at 510 eV. DD-PBE0 has 1/ε∞ = 0.249 of exact exchange, by the film's calculated ε∞, and HISS is a double range-separated hybrid. An even number of electrons was relaxed without spin, and then tested for a lower magnetic state in r²SCAN, but in the hybrids only at saddles with a narrow gap. \"HSE06, relaxed\" is no single point, but has each structure converged again in HSE06. At each charge DFT relaxed starting structures about the site, and for a full shell that stayed there a learned potential proposed more. The lowest form at the site was taken, which needn't be the lowest in the cell. Where hops were searched, it then settled, step by step, into any lower minimum that it reaches with its electrons kept, either over less than 0.2 eV or, if that minimum is no hop away, by a way no higher than its lowest hop. Values are for the settled form unless they say otherwise. Only forms with the H on metal were searched, and a hydroxyl beside trapped electrons may lie lower. Further electrons count as the defect's if a metal within 4.2 Å of the H has a good share of them, so their trap may be a new bond beside it. Some starts at −1 moved metals or an O by 1 to 3 Å to make room for one, and how fast such a form arises is unknown. The learned potential followed up only the first round of those starts, and only where that gave a new or lower form. A formation energy has the Fermi level at the conduction edge, counts O from ½O₂ and H from ½H₂ at rest, and has Kumagai and Oba's correction for a charge's images. A level (q/q′) is the Fermi level at which those charges tie. Levels are counted from the same method's conduction edge in the perfect cell, with its atoms at rest, so a negative one is in the gap and a positive one in the band. That edge is at Γ, from a 2×2×2 mesh. Electrons that spread over more than a quarter of the atoms are the band's, and give no value. Atoms' shares and charges, lengths and harmonic wavenumbers are r²SCAN's. A free energy adds the ideal gas and three modes for each atom that comes or goes, and no other change in the film's vibrations or edges. To see whether the glass itself had relaxed, each full shell's form was undone, with any missing O put back in the best of up to 25 holes. A form one hop away wasn't, and may include such a gain. It's the end of one of the lowest few hops, and others may end lower. In, Ga and Zn count as bonded to O within 2.65, 2.35 and 2.5 Å, and to H within 2.45, 2.2 and 2.25. A bond to O is broken or made if it passes that by 0.15 Å on both sides. Coordinates are in Å from the O, the vacant site, the H or the middle of two H.", "film's_making": "The film is modelled by 7 cubic, periodic and stoichiometric cells of 156 atoms, with no surface and no hydrogen of their own. A learned potential cooled each from a melt, at 10 K/ps from 1,900 to 700 K, at no pressure. 1 more of this film's cells was dropped for beginning to crystallise. r²SCAN relaxed the cells to zero pressure, though a cube keeps a shear stress of about 1 GPa, and aged them: it put a vacancy (neutral, and +2) or a proton at each O, or a hydride beside each metal atom, relaxed, undid that and relaxed again, and kept any form that was over 0.04 eV lower with no O–O or metal–metal bond. A wider search can still find lower ones. A sputtered or ALD film isn't made so, and its structure may differ.", "known_errors": "At 34 sites r²SCAN's search was repeated with twice the effort and another seed. Of their 60 forms, 49 kept their energy within 0.05 eV. Seven came out lower, by up to 0.4 eV (about 30% of r²SCAN's gap), and four higher, by up to 0.75. Forms in five compositions were relaxed again in cells eight times as large, in r²SCAN at the lower cutoff and with no new search. Some bare vacancies then gave their electrons to the band, and fell by 0.4 to 1.5 eV (30% of r²SCAN's gap or more), so the small cell can hold forms that a film wouldn't. They were all three neutral ones whose filled level lay within 0.3 eV of the conduction edge, three of 13 from there to 0.7, and seven of nine at +1 within 0.6, but none of 13 deeper forms. With electrons kept at the defect, 39 levels moved by 0.05 eV (root mean square; 4% of that gap), and 81 formation energies by 0.06, but 20 others, in which more than five atoms move over 0.5 Å, by 0.18 (15%). At the same structures, 16 r²SCAN levels differed in VASP by 0.04 eV, and 40 formation energies by 0.07 (root mean squares; 3 and 5% of the gap). From each method's conduction edge, 29 levels lay on average 0.57 eV higher in r²SCAN than in the RPA with G₀W₀'s edge, and 0.40 higher in HSE06 (19 and 14% of G₀W₀'s gap). DD-PBE0's and HISS's differed from the RPA's by 2 and 5% of it (root mean squares), though their gaps are 17% wider. Those tests were made before starts that rearrange the film were added at −1. With about twice the starts, that form's energy then stayed within 0.05 eV at 11 of 16 sites, fell at two, by up to 0.7 eV (about half of r²SCAN's gap), and rose at three, by up to 0.5. In cells eight times as large, 20 forms with two electrons trapped beside one H were relaxed again too. Five of the nine whose filled level lay over r²SCAN's conduction edge or within 0.3 eV of it gave them to the band, but none of 11 deeper ones. With their electrons kept, their levels moved by 0.05 eV (root mean square; 3% of r²SCAN's gap). ", "lab_check": "We found no measured thermodynamic level or formation energy of this defect in an amorphous film, so those and their trends with composition are unchecked. In crystalline ZnO, r²SCAN makes H on an O site a shallow donor, as is observed. Five of hydrogen's harmonic wavenumbers in crystalline ZnO and In₂O₃ were 5.3% from measured ones in r²SCAN (root mean square, with the stretches' anharmonicity taken out), which just misses our bar of 5%. This defect's two were 8% low and 5% high. HSE06's gap of amorphous InGaZnO₄ is 21% under measured ones, and DD-PBE0's and HISS's are 8 to 9% over.", "cell": {"atoms": "In24 Zn48 O84", "side_Å": 12.44, "film's_density_g/cm³": 6.17}, "site": "cell 3, site 136 (In2Zn2), an O that was chosen at random, apart from its cell's others", "that_O_in_the_perfect_film": {"its_metals_(and_how_many_O_each_has)": "Zn at 1.99 Å (4 O), Zn at 2.08 Å (4 O), In at 2.14 Å (5 O), In at 2.16 Å (6 O)", "Bader_charge_e": -1.29, "electron's_potential_energy_over_the_mean_at_O_eV": -0.02, "atoms_within_3.5_Å_xyz": "O 0.00 0.00 0.00; Zn -0.10 0.42 -1.94; Zn -1.84 0.94 0.27; In 0.52 -2.06 0.27; In 0.93 1.00 1.67; O 1.89 -1.05 1.61; O -1.61 1.67 -1.56; O -1.18 1.66 1.92; O -1.55 -2.53 -0.33; O 1.79 0.56 -2.57; Zn 2.52 1.64 -1.10; O -0.33 -1.20 -3.02; O -3.17 -0.25 0.98; O 1.11 2.99 -0.98; O 2.87 1.55 0.82; Zn -3.08 -1.32 -0.66"}, "cell's_gap_eV": {"r²SCAN": 0.9, "HSE06": 1.99, "DD-PBE0": 2.67, "HISS": 2.89, "HSE06, relaxed": 2.07}, "calculated_static_permittivity_in_the_correction": 14.1, "charges": [{"charge": "+1", "starting_structures": "28", "hydrogen_is": "H on metal", "hydrogen": [{"nearest_O_Å": 2.563, "its_metals": "Zn at 1.74 Å (3 O), In at 1.95 Å (4 O)", "Bader_charge_e": -0.48}], "from_the_chosen_site_Å": 0.33, "film's_change": {"furthest_move": "O by 0.92 Å", "move_over_0.5_Å": "1 O, 1 Zn and 1 In", "bonds_broken": "1 In–O", "bonds_made": "2 In–O and 2 Zn–O"}, "atoms_within_3.5_Å_xyz": "H 0.00 0.00 0.00; Zn -0.04 0.69 -1.59; In 0.48 -1.83 0.45; In 0.92 1.43 1.81; O 1.73 -0.69 1.76; O -1.57 -2.28 -0.11; O 0.82 2.68 -0.09; O -1.60 1.89 -1.32; Zn -2.37 1.57 0.51; O -0.30 -0.91 -2.77; O -1.23 1.90 2.03; O 1.82 0.94 -2.28; Zn -3.08 -1.03 -0.42; O 1.03 -2.85 -1.28; O -3.24 0.00 1.23; Zn 2.60 2.18 -0.83", "H's_wavenumbers_cm⁻¹": [1390, 865, 649], "formation_energy_eV": {"r²SCAN": 2.72, "HSE06": 2.81, "DD-PBE0": 3.11, "HISS": 3.59, "HSE06, relaxed": 2.86}, "of_which_the_images'_correction_in_r²SCAN_eV": 0.06, "a_lower_form_one_hop_away": {"hop": "from H on metal to a hydroxyl", "barrier_in_r²SCAN_eV": 1.52, "formation_energy_eV": {"r²SCAN": 2.64, "HSE06": 2.71, "DD-PBE0": 3.02, "HISS": 3.6, "HSE06, relaxed": 2.73}}, "to_add_for_a_free_energy_eV": {"for its O, against 0.2 bar of O₂": {"100 °C": -0.39}, "for its H, against 0.05 bar of H₂": {"100 °C": 0.3}, "note": "Those two gases can't be in equilibrium together. In H₂, water sets a far lower potential for O, which wasn't calculated."}}, {"charge": "0", "starting_structures": "8, of which 8 gave electrons to the conduction band", "no_form": "r²SCAN found none here, and the hybrids weren't tried."}, {"charge": "−1", "starting_structures": "76, of which 58 gave electrons to the conduction band and 2 trapped their charge elsewhere in the film", "hydrogen_is": "H on metal", "hydrogen": [{"nearest_O_Å": 2.686, "its_metals": "Zn at 1.71 Å (3 O), In at 1.96 Å (5 O)", "Bader_charge_e": -0.48}], "trapped_electrons": {"of_the_highest_filled_level": "In with 4 O has 17% (and gains 0.60 e), Zn with 3 O has 16% (and gains 0.39 e)", "closest_of_those_metals": "In–Zn at 2.76 Å, against 4.63 in the perfect film"}, "from_the_chosen_site_Å": 0.57, "film's_change": {"furthest_move": "Zn by 1.50 Å", "move_over_0.5_Å": "4 Zn and 1 In", "bonds_broken": "1 In–O and 4 Zn–O", "bonds_made": "2 Zn–O"}, "atoms_within_3.5_Å_xyz": "H 0.00 0.00 0.00; Zn -0.41 0.03 -1.66; In 0.49 0.60 1.80; O 1.46 -1.42 1.75; O -1.95 1.24 -1.40; Zn 2.21 1.26 -0.92; In -0.19 -2.64 0.81; O -1.62 1.23 1.95; O 1.47 0.22 -2.40; O 0.82 2.63 -0.86; Zn -2.76 0.89 0.41; O 2.51 1.20 1.02; O -0.63 -1.52 -2.82; Zn -1.12 2.98 -1.11", "H's_wavenumbers_cm⁻¹": [1479, 688, 586], "trapped_electrons'_Kohn–Sham_level_eV": {"r²SCAN": 0.37, "HSE06": -0.06, "DD-PBE0": -0.69, "HISS": -0.45, "HSE06, relaxed": -0.26}, "formation_energy_eV": {"r²SCAN": 4.96, "HSE06": 4.61, "DD-PBE0": 4.33, "HISS": 4.7, "HSE06, relaxed": 4.56}, "of_which_the_images'_correction_in_r²SCAN_eV": 0.05, "to_add_for_a_free_energy_eV": {"for its O, against 0.2 bar of O₂": {"100 °C": -0.39}, "for its H, against 0.05 bar of H₂": {"100 °C": 0.28}, "note": "Those two gases can't be in equilibrium together. In H₂, water sets a far lower potential for O, which wasn't calculated."}}], "level_(+1/−1)_from_the_conduction_edge_eV": {"r²SCAN": 1.12, "HSE06": 0.9, "DD-PBE0": 0.61, "HISS": 0.55, "HSE06, relaxed": 0.85}, "that_level_with_the_lower_forms_one_hop_away_eV": {"r²SCAN": 1.16, "HSE06": 0.95, "DD-PBE0": 0.66, "HISS": 0.55, "HSE06, relaxed": 0.91}, "stable_charge_at_the_conduction_edge,_before_any_hop": {"r²SCAN": "+1", "HSE06": "+1", "DD-PBE0": "+1", "HISS": "+1", "HSE06, relaxed": "+1"}, "those_methods_agree_on_it": true, "formation_energy_of_this_site's_vacancy_with_no_H,_before_any_settling_elsewhere,_by_charge_eV": {"+2": {"r²SCAN": 2.73, "HSE06": 2.98, "DD-PBE0": 3.59, "HISS": 4.2, "HSE06, relaxed": 3.05}, "0": {"r²SCAN": 3.75, "HSE06": 3.55, "DD-PBE0": 3.58, "HISS": 4.09, "HSE06, relaxed": 3.55}}, "energy_of_filling_it_from_H₂,_for_each_H,_with_electrons_at_the_conduction_edge_eV": {"from charge 0 to +1": {"r²SCAN": -1.04, "HSE06": -0.74, "DD-PBE0": -0.47, "HISS": -0.5, "HSE06, relaxed": -0.69}, "from charge +2 to +1": {"r²SCAN": -0.01, "HSE06": -0.17, "DD-PBE0": -0.48, "HISS": -0.61, "HSE06, relaxed": -0.19}}, "notes": ["At charge +1, the film doesn't go back once the defect is undone, but in r²SCAN stays 0.20 eV over where it began.", "At charge −1, in r²SCAN, HSE06 and relaxed HSE06, the highest filled level lies over the conduction edge or within 0.3 eV of it, so in a larger cell the band may take its electrons."], "note_on_the_runs": "A run of rough relaxations has up to four, with the time of all and the steps of the longest.", "run_times": ["rough r²SCAN relaxations of a search, in our DFT code, 20 runs (156 atoms): 36 to 488 s each on 8 vCPUs (AMD EPYC).", "relaxations with a learned potential, and not DFT, 2 runs (156 atoms): 5 to 7 s each on one shared H100.", "rough r²SCAN relaxations of a search, in our DFT code, 32 runs (156 atoms): 115 to 1,773 s each on 4 vCPUs (AMD EPYC, Intel Xeon).", "r²SCAN relaxation and single point, in our DFT code, 4 runs (156 atoms): 125 to 225 s each on 8 vCPUs (AMD EPYC, Intel Xeon).", "single points in HSE06, DD-PBE0, HISS, with the search for lower states, in our DFT code, 2 runs (156 atoms): 34 to 35 s each on one H200.", "HSE06 relaxation and single point, in our DFT code, 2 runs (156 atoms): 19 to 28 s each on one H100.", "r²SCAN force constants by finite differences, in our DFT code, 3 runs (156 atoms): 187 to 488 s each on 8 vCPUs (AMD EPYC, Intel Xeon).", "single points in HSE06, DD-PBE0, HISS, with the search for lower states, in our DFT code (156 atoms): 51 s on one H100.", "the molecule O₂ in each method, in our DFT code (2 atoms): 65 s on one H200.", "the molecule H₂ in each method, in our DFT code (2 atoms): 80 s on one H200.", "HSE06 relaxation and single point, in our DFT code (156 atoms): 18 s on one H200.", "single points in r²SCAN, HSE06, DD-PBE0, HISS, with the search for lower states, in our DFT code (156 atoms): 93 s on one H200.", "single points in HSE06, with the search for lower states, in our DFT code (156 atoms): 37 s on one H200."]}